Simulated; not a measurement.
{"material": "amorphous Zn₅₇Ga₃₂Hf₁₁ oxide", "family": "amorphous oxide semiconductors", "design": {"base": "Zn", "second": "Ga", "second_percent": 32, "third": "Hf", "third_percent": 11, "fourth": null, "fourth_percent": 0}, "nominal_atomic_percent": {"Ga": 14.1, "Hf": 4.85, "O": 55.95, "Zn": 25.11}, "method": "One cell of this glass, which learned potentials quenched from the melt and DFT then relaxed. One cell's values scatter about the glass's. Springs kept the hot anions from pairing. So fast a quench leaves more disorder than a real glass has, and the composition may really crystallise or unmix. VASP then calculated the cells in r²SCAN+rVV10 at one k-point, without spin. A cell counts as relaxed if no force is over 0.15 eV/Å. A learned potential proposes how the ions follow a strain or a field, and directions in which it slides are pinned. That can leave one cell's modulus a fifth too high. The moduli are Voigt's averages, an upper bound. Neighbours are counted within 1.32 times the cation's usual distance to its three nearest anions, and their means are over the cations. The mean bond length averages each kind of bond's median. The formation energy is from the elements' crystals and molecules, whose runs had their own cutoff and k-meshes, with no correction. The electrons' responses are plain r²SCAN's. The spectrum is of independent electrons on a finer mesh, with the empty bands raised by HSE06's shift. Tauc's line is fitted where α is 30,000 to 200,000 per cm, and no gap is given where it ends well below the cells' lowest transitions. The index is at 633 nm, from ε∞ in a finite field, with that spectrum's dispersion.", "check_against_measurements": {"summary": "Against measurements on dense films and bulk glasses of oxides and oxynitrides, this method's mean error, and its root-mean-square error in a change, were: density 1% low and 5% (45 cases); Young's modulus 18% low and 21% (29 cases); index 1% high and 3% (34 cases); dielectric constant κ 3% low and 37% (76 cases); Tauc gap 13% low and 23% (31 cases, and 1 with no value). Over amorphous materials of all sorts, they were 1% high and 2% for 50 bond lengths, and 1% high and 13% for 53 coordination numbers. No formation energy or thermal conductivity was compared.", "properties": {"density": {"bar": "met", "least_change_taken_as_resolved": "12%"}, "Young's modulus": {"bar": "missed, with an error in a change of 21% (23% among films), against a bar of 11% and 64% for predicting no change", "least_change_taken_as_resolved": "26%"}, "refractive index": {"bar": "missed, with an error in a change of 4.1% among films, against a bar of 3.5% and 19% for predicting no change", "least_change_taken_as_resolved": "7%"}, "dielectric constant κ": {"bar": "missed, with an error in a change of 37% (45% among films), against a bar of 15% and 90% for predicting no change", "least_change_taken_as_resolved": "57%"}, "mean bond length": {"bar": "missed, with an error in a change of 2.7% among films, against a bar of 2% and 22% for predicting no change", "least_change_taken_as_resolved": "4%"}, "mean coordination number": {"bar": "missed, with an error in a change of 13% (15% among films), against a bar of 10% and 69% for predicting no change", "least_change_taken_as_resolved": "17%"}}}, "atoms_in_the_cell": {"Ga": 14, "Hf": 5, "O": 56, "Zn": 25}, "density_g_per_cm3": 6.174, "youngs_modulus_gpa": 104.878, "mean_coordination": 4.591, "mean_bond_length_angstrom": 1.979, "formation_energy_ev_per_atom": -2.024, "bulk_modulus_gpa": 94.766, "shear_modulus_gpa": 39.861, "failures": [], "structure_from_the_learned_potential": {"cubic_cell_side_angstrom": 10.625, "positions_angstrom": {"Ga": [[3.292, 4.969, 3.835], [9.403, 5.938, 6.674], [1.653, 2.149, 4.216], [5.093, 7.064, 4.181], [2.832, 9.722, 0.419], [4.421, 5.839, 6.783], [4.127, 2.937, 6.421], [2.416, 6.326, 0.993], [1.269, 3.753, 6.972], [10.373, 7.346, 10.603], [1.39, 6.516, 8.391], [5.52, 4.627, 1.549], [5.333, 9.747, 2.379], [6.34, 0.476, 5.158]], "Hf": [[0.454, 1.718, 1.117], [0.223, 9.444, 2.716], [8.31, 0.077, 0.555], [7.982, 7.649, 1.766], [7.269, 6.262, 9.356]], "O": [[3.277, 3.24, 4.575], [2.71, 0.672, 3.911], [7.486, 9.766, 5.89], [8.805, 6.325, 0.234], [7.665, 1.774, 4.549], [5.453, 4.229, 6.398], [4.888, 5.511, 3.067], [4.452, 10.478, 0.893], [0.108, 10.519, 4.555], [4.881, 2.9, 1.905], [10.078, 10.624, 7.508], [7.827, 2.636, 8.32], [3.106, 6.977, 8.041], [2.044, 9.485, 6.399], [6.541, 4.549, 10.504], [1.436, 10.475, 1.378], [3.175, 7.919, 0.287], [0.588, 5.555, 7.014], [1.174, 5.774, 10.144], [4.321, 8.478, 3.21], [2.275, 10.273, 9.341], [4.838, 9.394, 8.309], [9.736, 3.324, 0.465], [6.373, 7.471, 0.245], [8.508, 5.35, 8.155], [8.503, 4.793, 5.575], [9.453, 7.725, 6.139], [1.291, 8.216, 3.967], [3.986, 5.307, 0.377], [7.032, 9.514, 1.712], [3.463, 6.231, 5.15], [9.338, 6.062, 2.846], [5.758, 6.968, 5.94], [9.963, 0.781, 10.131], [9.289, 8.85, 0.567], [5.384, 5.859, 8.531], [4.734, 2.258, 9.319], [0.828, 7.619, 1.45], [2.876, 1.565, 7.125], [4.862, 9.793, 5.508], [0.689, 2.502, 5.726], [5.674, 0.658, 3.378], [9.594, 0.569, 2.163], [7.26, 0.029, 9.423], [1.929, 2.462, 10.62], [9.117, 8.628, 3.193], [3.036, 4.232, 7.363], [0.397, 2.982, 8.363], [7.266, 4.255, 2.462], [7.441, 8.035, 8.342], [5.561, 1.557, 6.541], [2.014, 5.444, 2.593], [0.28, 7.966, 8.93], [0.729, 2.692, 2.792], [7.2, 1.758, 0.898], [6.932, 7.197, 3.53]], "Zn": [[9.107, 4.626, 1.653], [5.947, 8.63, 6.813], [8.67, 9.261, 7.461], [6.947, 2.322, 2.803], [2.736, 1.694, 9.081], [9.547, 1.735, 8.3], [4.076, 1.786, 3.204], [1.048, 0.606, 6.4], [3.103, 9.427, 4.559], [9.268, 0.977, 4.245], [7.741, 5.363, 3.979], [7.319, 3.92, 6.864], [4.141, 0.142, 6.973], [2.934, 8.893, 8.041], [0.695, 3.919, 9.99], [6.315, 1.384, 8.376], [0.456, 8.648, 5.671], [7.89, 3.149, 10.241], [4.693, 4.189, 9.451], [0.527, 6.554, 3.193], [6.199, 9.074, 9.666], [8.065, 8.283, 4.78], [5.195, 1.634, 0.469], [0.337, 9.981, 9.161], [4.437, 6.962, 9.852]]}}, "structure_relaxed_by_dft": {"cubic_cell_side_angstrom": 10.576, "positions_angstrom": {"Ga": [[3.264, 4.934, 3.822], [9.36, 5.9, 6.655], [1.617, 2.109, 4.195], [5.044, 7.042, 4.16], [2.82, 9.689, 0.423], [4.419, 5.805, 6.747], [4.118, 2.915, 6.367], [2.406, 6.306, 1.003], [1.289, 3.731, 6.942], [10.338, 7.303, 10.557], [1.39, 6.496, 8.333], [5.489, 4.618, 1.523], [5.309, 9.696, 2.365], [6.325, 0.47, 5.132]], "Hf": [[0.453, 1.733, 1.113], [0.206, 9.394, 2.688], [8.278, 0.081, 0.555], [7.943, 7.598, 1.772], [7.246, 6.206, 9.312]], "O": [[3.245, 3.208, 4.567], [2.708, 0.654, 3.887], [7.457, 9.731, 5.891], [8.764, 6.288, 0.251], [7.635, 1.81, 4.559], [5.446, 4.205, 6.272], [4.851, 5.489, 3.047], [4.453, 10.43, 0.865], [0.134, 10.502, 4.53], [4.857, 2.889, 1.9], [10.03, 10.571, 7.468], [7.785, 2.602, 8.251], [3.116, 6.944, 8.012], [2.039, 9.431, 6.39], [6.499, 4.513, 10.432], [1.429, 10.446, 1.379], [3.162, 7.89, 0.266], [0.611, 5.527, 6.95], [1.154, 5.771, 10.097], [4.264, 8.428, 3.153], [2.261, 10.25, 9.301], [4.82, 9.395, 8.278], [9.694, 3.314, 0.451], [6.328, 7.413, 0.26], [8.531, 5.292, 8.166], [8.47, 4.759, 5.548], [9.399, 7.689, 6.135], [1.289, 8.196, 3.965], [3.949, 5.274, 0.359], [7.004, 9.465, 1.685], [3.423, 6.211, 5.138], [9.291, 6.052, 2.852], [5.749, 6.94, 5.903], [9.927, 0.788, 10.088], [9.288, 8.819, 0.609], [5.374, 5.807, 8.468], [4.708, 2.225, 9.251], [0.839, 7.594, 1.466], [2.84, 1.564, 7.072], [4.839, 9.718, 5.456], [0.652, 2.504, 5.702], [5.672, 0.66, 3.353], [9.542, 0.582, 2.164], [7.268, 10.57, 9.352], [1.952, 2.477, 0.027], [9.052, 8.614, 3.203], [3.066, 4.214, 7.376], [0.44, 2.946, 8.343], [7.237, 4.257, 2.431], [7.385, 7.979, 8.312], [5.527, 1.538, 6.505], [1.982, 5.396, 2.585], [0.273, 7.942, 8.87], [0.673, 2.706, 2.799], [7.173, 1.754, 0.882], [6.88, 7.175, 3.505]], "Zn": [[9.077, 4.609, 1.654], [5.922, 8.59, 6.808], [8.612, 9.231, 7.476], [6.918, 2.333, 2.8], [2.713, 1.69, 9.038], [9.513, 1.737, 8.255], [4.056, 1.778, 3.189], [1.04, 0.606, 6.379], [3.057, 9.345, 4.533], [9.25, 1.031, 4.212], [7.68, 5.34, 3.972], [7.283, 3.829, 6.775], [4.084, 0.131, 6.893], [2.925, 8.854, 8.036], [0.708, 3.917, 9.952], [6.282, 1.333, 8.329], [0.431, 8.627, 5.664], [7.861, 3.138, 10.165], [4.621, 4.154, 9.367], [0.526, 6.522, 3.217], [6.145, 9.035, 9.666], [8.01, 8.234, 4.782], [5.178, 1.637, 0.457], [0.336, 9.939, 9.12], [4.423, 6.913, 9.796]]}}, "run_times": ["melt and quench on the learned potential PET-MAD-S 1.6 (with VASP's single points, to correct its pressure), 6 runs (97 to 100 atoms): 2,428 to 4,807 s each on 16 vCPUs (AMD EPYC).", "r²SCAN+rVV10 relaxation in VASP, 6 runs (97 to 100 atoms): 610 to 4,171 s each on 16 vCPUs (AMD EPYC, Intel Xeon).", "r²SCAN response to a field in VASP, 4 runs (100 atoms): 2,193 to 3,086 s each on 16 vCPUs (AMD EPYC, Intel Xeon).", "r²SCAN+rVV10 force constants in VASP, 4 runs (100 atoms): 1,477 to 3,458 s each on 16 vCPUs (AMD EPYC).", "r²SCAN+rVV10 elastic constants in VASP, 6 runs (97 to 100 atoms): 1,894 to 3,015 s each on 16 vCPUs (AMD EPYC).", "HSE06 levels in VASP, 4 runs (100 atoms): 218 to 534 s each on 16 vCPUs (AMD EPYC, Intel Xeon).", "r²SCAN optical spectrum in VASP, 4 runs (100 atoms): 1,954 to 2,566 s each on 16 vCPUs (AMD EPYC, Intel Xeon)."]}